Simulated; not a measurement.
{"material": "amorphous Al₀.₅Ca₀.₅O₀.₉₁N₀.₂₃ on Si₃Ge", "family": "amorphous insulators on silicon, germanium and other cubic channels", "design": {"channel": "Si3Ge", "host": "Ca", "guest": "Al", "share": 0.5, "nitrogen": 0.2}, "what": "one cell of amorphous Al₀.₅Ca₀.₅O₀.₉₁N₀.₂₃", "formula": "Al29Ca29N13O53", "method": "Quenched from the melt with the learned potential PET-MAD, which also gave the vibrations, and relaxed with its cell in r²SCAN (our DFT code). The gap with vibrations is from one snapshot, so its difference from the gap at rest is noisy. A gap is at Γ. It passes over one filled level for every 20 anions, and up to as many empty ones that are spread over fewer than ten atoms. Our DFT code is version 0.2.0, and VASP is version 6.6.1, in our patched build r10. PET-MAD gives forces in two ways, as the gradient of its energy and by a quicker direct prediction, which needn't agree with it. This cell was quenched with the gradient, and the glasses in the method's own check against measurements with the direct forces. The optical permittivity is from r²SCAN in VASP.", "check_against_measurements": {"summary": "This method failed its check, against internal photoemission from one group on 12 channels and photoemission from seven groups on silicon. Between channels, a change in the insulator's conduction edge over the channel's valence edge was 0.68 eV off (root mean square), where 0.5 was allowed and predicting no change gives 0.70. A change of insulator was 0.69 eV off for electrons, against 0.64, and 0.87 for holes, against 0.92. Without silica, both were about twice as far off as predicting no change. Against internal photoemission, the conduction edges of insulators other than silica lay 0.5 eV too low on silicon, on average, and 0.5 eV too high on germanium. Barriers for holes were 0.7 eV too high on average, and Al₂O₃'s and HfO₂'s on silicon 0.9 to 2.3 eV too high. Nine of the alloy channels weren't compared, SiGe among them. The channel's gap, which the barrier for electrons subtracts, is unchecked, as are the density, the permittivity and the bonds.", "properties": {}}, "caveats": ["By our own rule, a cell is partly crystallised if its cations' strongest Bragg peak is over half a perfect crystal's. Glassy ones have 0.15 to 0.4 of it, and some lie between.", "The hybrid's gaps of these glasses can miss those of real films by about 2 eV either way. Silica's is 9.9 eV against a measured 8.9 (Afanas'ev and Stesmans, 2000)."], "quench_ps": 13.8, "partly_crystallised": false, "density_g_cm3": 2.955, "optical_permittivity_zz": 3.247, "gap_ev": {"r2scan": 3.028, "hse06": 3.817, "dielectric_dependent_pbe0": 5.001, "dielectric_dependent_pbe0_with_vibrations": 4.971}, "cations": {"Al": {"anions_around": 4.069, "median_bond_angstrom": 1.804}, "Ca": {"anions_around": 5.655, "median_bond_angstrom": 2.404}}, "largest_force_left_ev_angstrom": 0.021, "structure_from_learned_potential": {"lattice_angstrom": [[11.884, 0.0, 0.0], [0.0, 11.884, 0.0], [0.0, 0.0, 11.884]], "sites_fractional": [["O", 0.7149, 0.8468, 0.2671], ["Ca", 0.0007, 0.4249, 0.2065], ["O", 0.4894, 0.8199, 0.3141], ["N", 0.5043, 0.2878, 0.9055], ["Al", 0.4302, 0.3641, 0.0107], ["O", 0.2914, 0.907, 0.7473], ["Al", 0.7361, 0.3565, 0.1086], ["O", 0.8498, 0.1643, 0.52], ["Al", 0.3234, 0.2168, 0.5572], ["O", 0.8183, 0.8298, 0.67], ["O", 0.75, 0.4865, 0.5617], ["O", 0.0757, 0.0605, 0.4609], ["Ca", 0.6431, 0.591, 0.9707], ["N", 0.0756, 0.0149, 0.241], ["Al", 0.7106, 0.1491, 0.1447], ["O", 0.3082, 0.3816, 0.7717], ["Al", 0.529, 0.0341, 0.8081], ["Al", 0.1252, 0.6622, 0.9844], ["Al", 0.9553, 0.8694, 0.7011], ["Al", 0.8354, 0.8034, 0.185], ["Ca", 0.4039, 0.5653, 0.769], ["Ca", 0.1453, 0.2164, 0.373], ["Ca", 0.547, 0.4648, 0.5202], ["Al", 0.287, 0.3065, 0.1737], ["Ca", 0.1571, 0.7965, 0.2178], ["Al", 0.5366, 0.1894, 0.518], ["Ca", 0.8072, 0.3068, 0.402], ["O", 0.6514, 0.1178, 0.801], ["Al", 0.5395, 0.8148, 0.9059], ["O", 0.1178, 0.5615, 0.0965], ["O", 0.6098, 0.2993, 0.4536], ["Al", 0.1569, 0.2123, 0.9578], ["O", 0.6588, 0.8195, 0.5005], ["N", 0.159, 0.0848, 0.8581], ["Ca", 0.6652, 0.7163, 0.716], ["O", 0.8428, 0.4955, 0.3241], ["Ca", 0.8308, 0.2224, 0.7], ["Al", 0.3965, 0.8196, 0.6819], ["O", 0.2856, 0.9799, 0.096], ["O", 0.4176, 0.876, 0.5362], ["Ca", 0.9986, 0.9497, 0.0566], ["O", 0.2148, 0.3078, 0.5277], ["Ca", 0.3507, 0.7169, 0.4364], ["Al", 0.4145, 0.2754, 0.7831], ["N", 0.5227, 0.9608, 0.9444], ["O", 0.8031, 0.6656, 0.1325], ["O", 0.1067, 0.7993, 0.0334], ["O", 0.8584, 0.6789, 0.4928], ["O", 0.8298, 0.8782, 0.0557], ["O", 0.9657, 0.8145, 0.2577], ["N", 0.5838, 0.0519, 0.4737], ["Al", 0.7738, 0.5701, 0.4394], ["Ca", 0.2603, 0.8748, 0.9407], ["O", 0.9927, 0.0144, 0.6667], ["O", 0.0317, 0.6144, 0.8773], ["N", 0.6562, 0.6167, 0.3475], ["O", 0.8412, 0.0884, 0.1825], ["Ca", 0.4865, 0.5306, 0.2468], ["N", 0.8947, 0.9288, 0.4542], ["Ca", 0.4172, 0.9997, 0.3711], ["N", 0.074, 0.1582, 0.0787], ["Ca", 0.4232, 0.1114, 0.0274], ["Al", 0.8137, 0.8195, 0.5206], ["Ca", 0.2317, 0.4773, 0.4487], ["O", 0.9378, 0.3799, 0.7052], ["Ca", 0.7442, 0.0214, 0.362], ["Ca", 0.9203, 0.4569, 0.8829], ["N", 0.2658, 0.6573, 0.9168], ["Al", 0.7061, 0.474, 0.7216], ["O", 0.6835, 0.7823, 0.8927], ["O", 0.3261, 0.6949, 0.6316], ["O", 0.8954, 0.1132, 0.8517], ["O", 0.3379, 0.6158, 0.1606], ["N", 0.286, 0.2888, 0.0167], ["O", 0.4097, 0.5363, 0.4184], ["O", 0.5436, 0.9309, 0.7006], ["Ca", 0.9226, 0.5568, 0.649], ["O", 0.9727, 0.2559, 0.2964], ["Al", 0.379, 0.6371, 0.0194], ["Al", 0.7472, 0.5673, 0.2263], ["Al", 0.5598, 0.9293, 0.5545], ["Ca", 0.5653, 0.8876, 0.1386], ["O", 0.453, 0.2554, 0.6334], ["N", 0.7815, 0.5773, 0.8073], ["O", 0.8711, 0.4035, 0.0694], ["Al", 0.1903, 0.0748, 0.1589], ["Ca", 0.1208, 0.3583, 0.6863], ["O", 0.2862, 0.1667, 0.2316], ["Al", 0.215, 0.5465, 0.2113], ["O", 0.4459, 0.5097, 0.9763], ["N", 0.7178, 0.2306, 0.016], ["Al", 0.6225, 0.7676, 0.3563], ["O", 0.969, 0.898, 0.8473], ["O", 0.0555, 0.7896, 0.6343], ["O", 0.7108, 0.2742, 0.2342], ["Al", 0.9458, 0.0556, 0.5275], ["Ca", 0.177, 0.9366, 0.5679], ["O", 0.1532, 0.8502, 0.4036], ["Al", 0.0175, 0.0426, 0.814], ["O", 0.4982, 0.7299, 0.0252], ["N", 0.2025, 0.401, 0.2587], ["Ca", 0.163, 0.6697, 0.7253], ["O", 0.265, 0.0999, 0.6209], ["O", 0.1044, 0.545, 0.5879], ["Ca", 0.9182, 0.2329, 0.9874], ["Ca", 0.2091, 0.4478, 0.9334], ["Al", 0.2734, 0.0565, 0.7603], ["Ca", 0.8691, 0.7289, 0.9247], ["Ca", 0.5267, 0.241, 0.288], ["O", 0.1802, 0.6313, 0.3294], ["Al", 0.6466, 0.2472, 0.8807], ["O", 0.5859, 0.0781, 0.1899], ["O", 0.4389, 0.3519, 0.164], ["Al", 0.9817, 0.1366, 0.2089], ["Al", 0.0271, 0.9333, 0.361], ["O", 0.0745, 0.3247, 0.8965], ["O", 0.4002, 0.1185, 0.8065], ["O", 0.5699, 0.5287, 0.696], ["Ca", 0.0513, 0.696, 0.4565], ["O", 0.4029, 0.1837, 0.4366], ["O", 0.712, 0.3408, 0.7844], ["O", 0.6604, 0.4834, 0.1359], ["O", 0.4781, 0.7464, 0.7885], ["Ca", 0.7555, 0.9773, 0.9002]]}, "structure_after_r2scan": {"lattice_angstrom": [[11.743, -0.067, 0.088], [-0.067, 11.933, 0.035], [0.088, 0.035, 11.931]], "sites_fractional": [["O", 0.717, 0.8463, 0.2647], ["Ca", 0.9996, 0.4194, 0.2059], ["O", 0.4892, 0.8179, 0.3144], ["N", 0.5031, 0.2846, 0.905], ["Al", 0.4313, 0.364, 0.0086], ["O", 0.2891, 0.9063, 0.7507], ["Al", 0.7326, 0.3565, 0.1099], ["O", 0.8548, 0.1679, 0.5202], ["Al", 0.3176, 0.2159, 0.5615], ["O", 0.8151, 0.8332, 0.6664], ["O", 0.7524, 0.4831, 0.5605], ["O", 0.0811, 0.0587, 0.4566], ["Ca", 0.6486, 0.5927, 0.974], ["N", 0.0703, 0.0082, 0.235], ["Al", 0.7041, 0.1501, 0.1455], ["O", 0.3085, 0.3797, 0.7723], ["Al", 0.5273, 0.0327, 0.808], ["Al", 0.1279, 0.66, 0.9848], ["Al", 0.9536, 0.8722, 0.6964], ["Al", 0.8428, 0.8029, 0.1864], ["Ca", 0.405, 0.5681, 0.7684], ["Ca", 0.1458, 0.2203, 0.3728], ["Ca", 0.5462, 0.4657, 0.5206], ["Al", 0.2854, 0.307, 0.1717], ["Ca", 0.1546, 0.7961, 0.2154], ["Al", 0.5323, 0.1888, 0.5161], ["Ca", 0.8019, 0.3056, 0.4016], ["O", 0.6521, 0.1154, 0.8028], ["Al", 0.5436, 0.8133, 0.9074], ["O", 0.1173, 0.5607, 0.098], ["O", 0.6022, 0.3013, 0.4498], ["Al", 0.1555, 0.2127, 0.959], ["O", 0.6557, 0.8216, 0.4978], ["N", 0.154, 0.0824, 0.8651], ["Ca", 0.6684, 0.7144, 0.718], ["O", 0.8444, 0.4955, 0.3239], ["Ca", 0.8333, 0.223, 0.6993], ["Al", 0.4003, 0.8251, 0.6839], ["O", 0.2841, 0.9811, 0.0958], ["O", 0.4117, 0.8826, 0.5341], ["Ca", 0.0135, 0.956, 0.0394], ["O", 0.2121, 0.3089, 0.5285], ["Ca", 0.3486, 0.7193, 0.4374], ["Al", 0.4139, 0.2731, 0.7832], ["N", 0.5196, 0.9576, 0.9437], ["O", 0.8051, 0.6669, 0.1312], ["O", 0.109, 0.797, 0.0303], ["O", 0.8559, 0.68, 0.4952], ["O", 0.8441, 0.879, 0.0582], ["O", 0.9676, 0.8018, 0.2705], ["N", 0.5857, 0.0552, 0.4691], ["Al", 0.7747, 0.5696, 0.4394], ["Ca", 0.276, 0.8687, 0.9444], ["O", 0.9927, 0.0178, 0.664], ["O", 0.0349, 0.6127, 0.8781], ["N", 0.6574, 0.6167, 0.3481], ["O", 0.8344, 0.0897, 0.1837], ["Ca", 0.4863, 0.5285, 0.2496], ["N", 0.8961, 0.9309, 0.4538], ["Ca", 0.4146, 0.9973, 0.3679], ["N", 0.0736, 0.1611, 0.0826], ["Ca", 0.4268, 0.1115, 0.0295], ["Al", 0.8117, 0.8206, 0.5188], ["Ca", 0.2294, 0.4786, 0.4493], ["O", 0.9384, 0.383, 0.7055], ["Ca", 0.7464, 0.0191, 0.3588], ["Ca", 0.9192, 0.4565, 0.8832], ["N", 0.2701, 0.6553, 0.9173], ["Al", 0.7063, 0.4731, 0.7221], ["O", 0.6893, 0.7846, 0.8944], ["O", 0.3313, 0.6996, 0.6342], ["O", 0.895, 0.1145, 0.8537], ["O", 0.3404, 0.6112, 0.1595], ["N", 0.2845, 0.2902, 0.0164], ["O", 0.4086, 0.5385, 0.4208], ["O", 0.5351, 0.9338, 0.6965], ["Ca", 0.9241, 0.5594, 0.6492], ["O", 0.9697, 0.2508, 0.2972], ["Al", 0.3826, 0.6327, 0.0191], ["Al", 0.7497, 0.5679, 0.2265], ["Al", 0.5576, 0.9331, 0.5504], ["Ca", 0.5632, 0.8853, 0.1404], ["O", 0.4508, 0.2525, 0.6337], ["N", 0.7818, 0.577, 0.8078], ["O", 0.8703, 0.4022, 0.0699], ["Al", 0.1895, 0.0756, 0.1604], ["Ca", 0.1221, 0.3629, 0.6877], ["O", 0.2869, 0.1675, 0.2307], ["Al", 0.2142, 0.5457, 0.2121], ["O", 0.4506, 0.5086, 0.9732], ["N", 0.7141, 0.2316, 0.0168], ["Al", 0.6235, 0.7668, 0.3556], ["O", 0.965, 0.8993, 0.8419], ["O", 0.0553, 0.7918, 0.6313], ["O", 0.7042, 0.2733, 0.2342], ["Al", 0.9487, 0.0579, 0.5246], ["Ca", 0.1834, 0.9371, 0.5664], ["O", 0.1604, 0.8517, 0.4017], ["Al", 0.0152, 0.0445, 0.8098], ["O", 0.5008, 0.7284, 0.0263], ["N", 0.202, 0.3999, 0.2598], ["Ca", 0.1645, 0.6764, 0.7249], ["O", 0.2539, 0.104, 0.6309], ["O", 0.1086, 0.5484, 0.5907], ["Ca", 0.9163, 0.2323, 0.9906], ["Ca", 0.2086, 0.4475, 0.932], ["Al", 0.2691, 0.0545, 0.7663], ["Ca", 0.8761, 0.7316, 0.9285], ["Ca", 0.5171, 0.2387, 0.2885], ["O", 0.18, 0.6308, 0.3288], ["Al", 0.6467, 0.2452, 0.8803], ["O", 0.5764, 0.0767, 0.1869], ["O", 0.4388, 0.3518, 0.1615], ["Al", 0.9783, 0.1323, 0.2093], ["Al", 0.0313, 0.9326, 0.3622], ["O", 0.073, 0.3235, 0.8967], ["O", 0.3982, 0.1162, 0.8088], ["O", 0.5711, 0.5293, 0.6943], ["Ca", 0.0491, 0.6997, 0.4507], ["O", 0.3951, 0.1774, 0.4406], ["O", 0.7122, 0.3392, 0.7827], ["O", 0.6606, 0.4843, 0.1384], ["O", 0.4818, 0.7486, 0.79], ["Ca", 0.7586, 0.976, 0.9035]]}, "run_times": ["r²SCAN and HSE06 on the channel's crystal in our DFT code (8 atoms): 120 s on 16 vCPUs (Intel Xeon).", "melt and quench of the insulator on the channel with PET-MAD, 10 runs (239 atoms): 692 to 1,251 s each on 16 vCPUs (AMD EPYC, Intel Xeon).", "r²SCAN relaxation of the stack in our DFT code, 10 runs (239 atoms): 143 to 732 s each on 16 vCPUs (AMD EPYC, Intel Xeon).", "melt, quench and vibrations of the glass with PET-MAD, on its energy's gradient, 6 runs (124 atoms): 4,008 to 4,575 s each on 4 vCPUs (AMD EPYC).", "r²SCAN relaxation of the glass in our DFT code, 6 runs (124 atoms): 148 to 582 s each on 16 vCPUs (AMD EPYC, Intel Xeon).", "levels of the glass in our DFT code, once with HSE06 and twice with dielectric-dependent PBE0, 6 runs (124 atoms): 272 to 1,134 s each on 16 vCPUs (AMD EPYC, Intel Xeon)."]}